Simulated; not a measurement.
{"formula": "MgCoF4", "space_group": "I-42m", "property": "band gap", "method": {"name": "HSE06, without phonons or spin–orbit coupling", "program": "dft", "known_error": "In our tests on 44 magnetic insulators of 3d metals, HSE06 missed the measured gap, mostly an edge of absorption, by 0.7 eV on average, and was usually too wide."}, "notes": ["HSE06's band edges were sought on its k-mesh, at points where the ground state's bands lie at or near their edges, and where its own levels pointed to a narrower gap. So a place that symmetry doesn't fix is usually taken from those bands, and is only rough.", "Excitations within a partly filled d shell can absorb light far below this gap.", "Coordinates of k are in the reciprocal axes of the conventional cell.", "The remaining notes are on the crystal's structure and ground state.", "r²SCAN+U can choose the wrong magnetic order, or give one to a crystal that really has none."], "values": {"band_gap_eV": 5.5, "gap_type": "indirect", "valence_top_at": "Γ", "conduction_bottom_at": "near k = (0.26, 0.22, 0.98)", "least_direct_gap_eV": 5.53, "least_direct_gap_at": "near k = (0.2, 0.2, 0.67)", "sizes_of_the_largest_moments_within_atomic_spheres_μB": {"Co": 2.65}}, "structure": {"cell": {"a": 4.953, "c": 10.457}, "sites": [["Mg", "4c", 0, 0.5, 0], ["Co", "4e", 0, 0, 0.2251], ["F", "8i", 0.2243, 0.2243, 0.0856], ["F", "8i", 0.2275, 0.2275, 0.343]], "relaxed_in": "r²SCAN+U (U = 2.3 eV on Co)", "starting_structure": "a calculated one from the Alexandria database"}, "ground_state": {"method": "r²SCAN+U", "program": "dft", "energy_above_hull_meV_per_atom": 81, "band_gap_eV": 4.32, "magnetic_order": "antiferromagnetic"}, "notes_on_the_results": {"notes": ["The remaining notes are on the crystal's structure and ground state.", "Another structure of this formula, one from Alexandria in space group I4_1md, lies 79 meV per atom below the crystal."]}, "run_times": {"this_property": ["HSE06 single point with band energies (12 atoms, 75 k-points, bands at 8 k-points, spin-polarised): 39 s on 16 vCPUs (AMD EPYC)."]}}